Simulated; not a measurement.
{"formula": "ScRh6GeP3", "space_group": "P-6", "property": "electric field gradients and quadrupole couplings", "method": {"name": "r²SCAN", "program": "dft", "known_error": "In our tests on 74 crystals, 83 quadrupole couplings of various elements lay typically 10% from the measured ones, and within 25% four times in five, though small ones can be far off."}, "notes": ["The gradients are for atoms at rest. Vzz is the tensor's principal value of largest size. A coupling is the size of eQVzz/h, for the isotope's tabulated quadrupole moment Q (Stone, IAEA, INDC(NDS)-0833, 2021). A site's number counts its element's sites in the structure's order."], "caution": "Some of these results are doubtful; see the notes after them.", "structure": {"cell": {"a": 7.041, "c": 3.683}, "sites": [["Sc", "1a", 0, 0, 0], ["Rh", "3j", 0.4962, 0.0773, 0], ["Rh", "3k", 0.1669, 0.7848, 0.5], ["Ge", "1c", "1/3", "2/3", 0], ["P", "3k", 0.3638, 0.1667, 0.5]], "relaxed_in": "r²SCAN", "starting_structure": "a calculated one, made by putting other elements into a structure from the Materials Project or the Crystallography Open Database and relaxing it with the learned potential PET-OMat"}, "values": {"sites": {"Sc": {"Vzz_1e21_V_per_m2": -0.62, "asymmetry": 0.0, "Vzz_axis": "along c", "isotope": "45Sc", "quadrupole_coupling_size_MHz": 3.31, "highest_NQR_line_MHz": 0.71}, "Rh1": {"Vzz_1e21_V_per_m2": -4.16, "asymmetry": 0.75}, "Rh2": {"Vzz_1e21_V_per_m2": -2.78, "asymmetry": 0.64}, "Ge": {"Vzz_1e21_V_per_m2": -0.44, "asymmetry": 0.0, "isotope": "73Ge", "quadrupole_coupling_size_MHz": 2.09, "highest_NQR_line_MHz": 0.349}, "P": {"Vzz_1e21_V_per_m2": 4.1, "asymmetry": 0.85}}}, "ground_state": {"method": "r²SCAN", "program": "dft", "energy_above_hull_meV_per_atom": 29, "magnetic_order": "none"}, "notes_on_the_results": {"notes": ["At Rh1, Rh2, Ge and P, a coarser mesh of k-points may change the gradient by up to a quarter, or by 0.04 × 10²¹ V/m² where it is small.", "Where the asymmetry is near 1, Vzz's sign and axis say little."]}, "run_times": {"this_property": ["r²SCAN single point with electric field gradients (11 atoms, 1,377 k-points): 18 s on 16 vCPUs (AMD EPYC).", "r²SCAN single point with electric field gradients (11 atoms, 686 k-points): 33 s on 4 vCPUs (AMD EPYC).", "Together these used 7.0 vCPU-minutes."]}}